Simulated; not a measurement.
{"formula": "Cs2AuBr", "space_group": "P4/mmm", "property": "refractive index and optical absorption", "method": {"name": "r²SCAN+rVV10 by independent particles, moved to HSE06's gap, without excitons, local fields, phonons or spin–orbit coupling", "program": "dft", "known_error": "In our tests on 54 crystals with direct gaps over 1.2 eV, it missed the refractive index measured below the gap by 3% on average, while Abbe numbers were about a quarter too high, and absorption near the edge was often only half the measured."}, "notes": ["If p, d or f levels of Au form a band edge, spin–orbit coupling mixes them, which can shrink the spread between polarisations.", "The onsets share the error of HSE06's gap. In our tests on 150 semiconductors to which it gave 1 to 4 eV, HSE06 missed the measured gap by 0.3 eV on average, and was up to about 1 eV too narrow in ionic ones.", "The remaining notes are on the crystal's structure and ground state.", "In our tests on compounds of Rh, Ir, Pd, Pt or Au with oxygen or a halogen, the gap in r²SCAN+rVV10 was typically 30 to 50% narrower than HSE06's, which may itself be too wide."], "caution": "Some of these results are doubtful; see the notes after them.", "values": {"refractive_index_at_long_wavelengths": 2.09, "electronic_permittivity": 4.37, "refractive_index_at_589_nm": 2.24, "refractive_index_at_589_nm_by_polarisation": {"across c": 2.27, "along c": 2.17}, "birefringence_at_long_wavelengths": 0.046, "birefringence_at_589_nm": 0.098, "abbe_number": 8.6, "onset_of_direct_absorption_at_1_per_μm_eV": 3.21, "onset_above_band_gap_eV": 0.54, "onset_of_direct_absorption_at_10_per_μm_eV": 3.39, "direct_absorption_at_589_nm_per_μm": 0, "efficiency_of_an_ideal_solar_cell_0.5_μm_thick_by_direct_absorption_percent": 2.2}, "structure": {"cell": {"a": 4.22, "c": 8.521}, "sites": [["Cs", "2g", 0, 0, 0.2508], ["Au", "1c", 0.5, 0.5, 0], ["Br", "1d", 0.5, 0.5, 0.5]], "relaxed_in": "r²SCAN+rVV10", "starting_structure": "a calculated one from the Alexandria database"}, "ground_state": {"method": "r²SCAN+rVV10", "program": "dft", "energy_above_hull_meV_per_atom": 9, "magnetic_order": "none"}, "notes_on_the_results": {"notes": ["Every transition is moved up by 0.13 eV, which makes the least direct gap 3.20 eV, as in HSE06. The band gap in HSE06 is 2.67 eV, and without phonons nothing is absorbed between the two.", "The transition across r²SCAN+rVV10's least direct gap, at A, is allowed: its Kane energy 2|p|²/m is 6.77 eV, as a mean over polarisations (10 across c and 0.00 along c). That is summed over the 2 transitions within about 0.03 eV of the lowest. Another strong transition lies only 0.10 eV higher, and isn't counted.", "Some polarisation reaches 1 per μm at 3.20 eV, and at 3.31 eV all of them do, a spread of 0.11 eV. By axis, it is first reached at 3.20 eV across c and 3.31 eV along c.", "Up to 10 eV, the mean ε₂, smoothed by 0.1 eV, has peaks of 7.3 at 3.6 eV, 5.7 at 5.1 eV and 3.0 at 7.7 eV.", "Sunlight (AM1.5G) offers 4.3 mA/cm² above the band gap of 2.67 eV, of which a film 500 nm thick on a mirror, with no reflection at its front, absorbs 1.0 by direct transitions. With only the radiative loss of a perfect absorber with that gap, a film's efficiency would be 2.2%. With so indirect a gap a real film also absorbs with a phonon's help, as silicon does, and could be far more efficient.", "Spin–orbit coupling, which is left out, narrows the least direct gap by 0.31 eV, and may move the onsets by as much. A solar cell's efficiency could be far from this one."]}, "run_times": {"this_property": ["HSE06 single point with band energies (4 atoms, 64 k-points, bands at 1 k-point): 9 s on 16 vCPUs (AMD EPYC).", "r²SCAN+rVV10 single point with independent-particle optics (4 atoms, 100 k-points, 50-point k-mesh for the optics, 49 bands, k·p interpolation between the k-points): 19 s on 4 vCPUs (AMD EPYC).", "r²SCAN+rVV10 single point with independent-particle optics (4 atoms, 100 k-points, 1 k-point for the optics, 11 empty bands): 9 s on 4 vCPUs (Intel Xeon).", "Together these used 4.3 vCPU-minutes."]}}